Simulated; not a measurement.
{"series": "Core levels after adsorption of compounds of Ga on bare monoclinic ZrO₂(-111)", "what_changes": "the ligands", "about": "These values are gathered from the members' own records, and the series may have further members that aren't given here. A pair of members is compared in the methods that have both. The methods disagree on it if two put it in opposite orders, each by more than any stated margin, and it's otherwise too close to tell if one is within that margin. Signs are counted likewise. A percentage is null where the mean size is within the margin. Agreement between methods doesn't show that they're right.", "quantities": [{"quantity": "Ga 2p3/2 binding energy from the clean face's vacuum level, in eV", "methods_and_checks": ["Plane-wave PAW DFT in VASP 6.6.1, as the difference of total energies with and without a core hole, corrected on a surface for the hole's periodic images. Each functional takes the same structure, which r²SCAN+rVV10 in our DFT code relaxed, mostly from a learned potential's proposal. Each element's binding energies are tied to one measured line, so the functionals' agreement on their size shows little, and it's their changes between members that test them. The runs have a frozen core, and on our test molecules r²SCAN's 2p shifts of Al, Si, P and S were on average 6 to 7% larger than all-electron PySCF's, by up to 0.6 eV, and some metals' were off by as large a share or more. A small shift whose initial- and final-state parts nearly cancel can be off by a larger one. A member with unlike atoms of an element gives the sort that its note names. Unless the quantity names an element, that atom can be of another element from one member to the next, as the one that binds comes first. Outside metals each face has its own zero, its vacuum level, so a change of binding energy between faces includes that of their potentials, and spectra wouldn't show it as it stands. Members can differ in their site and coverage, and their own records have the known errors."], "members": [{"member": "GaMe3", "note": "2p3/2 of Ga in GaMe3, bonded to 3 C, and to O of the surface; its sort is unchecked against measurements", "r²SCAN": 1121.54, "HSE06": 1121.57, "PBEsol": 1121.43}, {"member": "GaEt3", "note": "2p3/2 of Ga in GaEt3, bonded to 3 C, and to O of the surface; its sort is unchecked against measurements", "r²SCAN": 1120.91, "HSE06": 1120.91, "PBEsol": 1120.83}], "agreement": {"margin": 0.1, "all methods": {"on_each_member's_sign": {"agree": 2, "disagree": 0}, "on_each_pair's_order": {"agree": 1, "disagree": 0}}, "HSE06 against r²SCAN": {"on_each_member's_sign": {"agree": 2, "disagree": 0}, "on_each_pair's_order": {"agree": 1, "disagree": 0}, "mean_difference": 0.015, "mean_absolute_difference_as_percent_of_the_mean_size": 0.0, "mean_absolute_difference_in_changes_between_members_as_percent_of_their_mean_size": 4.8}, "PBEsol against r²SCAN": {"on_each_member's_sign": {"agree": 2, "disagree": 0}, "on_each_pair's_order": {"agree": 1, "disagree": 0}, "mean_difference": -0.095, "mean_absolute_difference_as_percent_of_the_mean_size": 0.0, "mean_absolute_difference_in_changes_between_members_as_percent_of_their_mean_size": 4.8}}}, {"quantity": "shift of the named atom's line from the free molecule's, in eV", "methods_and_checks": ["Plane-wave PAW DFT in VASP 6.6.1, as the difference of total energies with and without a core hole, corrected on a surface for the hole's periodic images. Each functional takes the same structure, which r²SCAN+rVV10 in our DFT code relaxed, mostly from a learned potential's proposal. Each element's binding energies are tied to one measured line, so the functionals' agreement on their size shows little, and it's their changes between members that test them. The runs have a frozen core, and on our test molecules r²SCAN's 2p shifts of Al, Si, P and S were on average 6 to 7% larger than all-electron PySCF's, by up to 0.6 eV, and some metals' were off by as large a share or more. A small shift whose initial- and final-state parts nearly cancel can be off by a larger one. A member with unlike atoms of an element gives the sort that its note names. Unless the quantity names an element, that atom can be of another element from one member to the next, as the one that binds comes first. Outside metals each face has its own zero, its vacuum level, so a change of binding energy between faces includes that of their potentials, and spectra wouldn't show it as it stands. Members can differ in their site and coverage, and their own records have the known errors."], "members": [{"member": "GaMe3", "note": "2p3/2 of Ga in GaMe3, bonded to 3 C, and to O of the surface; counted from free GaMe3's Ga bonded to 3 C; its sort is unchecked against measurements", "r²SCAN": -1.61, "HSE06": -1.59, "PBEsol": -1.64}, {"member": "GaEt3", "note": "2p3/2 of Ga in GaEt3, bonded to 3 C, and to O of the surface; counted from free GaEt3's Ga bonded to 3 C; its sort is unchecked against measurements", "r²SCAN": -1.85, "HSE06": -1.86, "PBEsol": -1.84}], "agreement": {"margin": 0.1, "all methods": {"on_each_member's_sign": {"agree": 2, "disagree": 0}, "on_each_pair's_order": {"agree": 1, "disagree": 0}}, "HSE06 against r²SCAN": {"on_each_member's_sign": {"agree": 2, "disagree": 0}, "on_each_pair's_order": {"agree": 1, "disagree": 0}, "mean_difference": 0.005, "mean_absolute_difference_as_percent_of_the_mean_size": 0.9, "mean_absolute_difference_in_changes_between_members_as_percent_of_their_mean_size": 12.5}, "PBEsol against r²SCAN": {"on_each_member's_sign": {"agree": 2, "disagree": 0}, "on_each_pair's_order": {"agree": 1, "disagree": 0}, "mean_difference": -0.01, "mean_absolute_difference_as_percent_of_the_mean_size": 1.2, "mean_absolute_difference_in_changes_between_members_as_percent_of_their_mean_size": 16.7}}}, {"quantity": "C 1s binding energy from the clean face's vacuum level, in eV", "methods_and_checks": ["Plane-wave PAW DFT in VASP 6.6.1, as the difference of total energies with and without a core hole, corrected on a surface for the hole's periodic images. Each functional takes the same structure, which r²SCAN+rVV10 in our DFT code relaxed, mostly from a learned potential's proposal. Each element's binding energies are tied to one measured line, so the functionals' agreement on their size shows little, and it's their changes between members that test them. The runs have a frozen core, and on our test molecules r²SCAN's 2p shifts of Al, Si, P and S were on average 6 to 7% larger than all-electron PySCF's, by up to 0.6 eV, and some metals' were off by as large a share or more. A small shift whose initial- and final-state parts nearly cancel can be off by a larger one. A member with unlike atoms of an element gives the sort that its note names. Unless the quantity names an element, that atom can be of another element from one member to the next, as the one that binds comes first. Outside metals each face has its own zero, its vacuum level, so a change of binding energy between faces includes that of their potentials, and spectra wouldn't show it as it stands. Members can differ in their site and coverage, and their own records have the known errors."], "members": [{"member": "GaMe3", "note": "1s of C in GaMe3, bonded to 3 H and Ga, and to Zr of the surface; its sort is unchecked against measurements", "r²SCAN": 288.54, "HSE06": 288.58, "PBEsol": 288.61}, {"member": "GaEt3", "note": "1s of C in GaEt3, bonded to 2 H, C and Ga, and to Zr of the surface; its sort is unchecked against measurements", "r²SCAN": 288.58, "HSE06": 288.63, "PBEsol": 288.7}], "agreement": {"margin": 0.1, "all methods": {"on_each_member's_sign": {"agree": 2, "disagree": 0}, "on_each_pair's_order": {"agree": 0, "disagree": 0, "too_close_to_tell": 1}}, "HSE06 against r²SCAN": {"on_each_member's_sign": {"agree": 2, "disagree": 0}, "on_each_pair's_order": {"agree": 0, "disagree": 0, "too_close_to_tell": 1}, "mean_difference": 0.045, "mean_absolute_difference_as_percent_of_the_mean_size": 0.0, "mean_absolute_difference_in_changes_between_members_as_percent_of_their_mean_size": null}, "PBEsol against r²SCAN": {"on_each_member's_sign": {"agree": 2, "disagree": 0}, "on_each_pair's_order": {"agree": 0, "disagree": 0, "too_close_to_tell": 1}, "mean_difference": 0.095, "mean_absolute_difference_as_percent_of_the_mean_size": 0.0, "mean_absolute_difference_in_changes_between_members_as_percent_of_their_mean_size": null}}}, {"quantity": "shift from the substrate's own line, of a surface atom that the species has changed, in eV", "methods_and_checks": ["Plane-wave PAW DFT in VASP 6.6.1, as the difference of total energies with and without a core hole, corrected on a surface for the hole's periodic images. Each functional takes the same structure, which r²SCAN+rVV10 in our DFT code relaxed, mostly from a learned potential's proposal. Each element's binding energies are tied to one measured line, so the functionals' agreement on their size shows little, and it's their changes between members that test them. The runs have a frozen core, and on our test molecules r²SCAN's 2p shifts of Al, Si, P and S were on average 6 to 7% larger than all-electron PySCF's, by up to 0.6 eV, and some metals' were off by as large a share or more. A small shift whose initial- and final-state parts nearly cancel can be off by a larger one. A member with unlike atoms of an element gives the sort that its note names. Unless the quantity names an element, that atom can be of another element from one member to the next, as the one that binds comes first. Outside metals each face has its own zero, its vacuum level, so a change of binding energy between faces includes that of their potentials, and spectra wouldn't show it as it stands. Members can differ in their site and coverage, and their own records have the known errors."], "members": [{"member": "GaMe3", "note": "3d5/2 of surface Zr bonded to 6 O, and to C of the species; its sort is unchecked against measurements", "r²SCAN": 0.18, "HSE06": 0.22, "PBEsol": 0.16}, {"member": "GaEt3", "note": "3d5/2 of surface Zr bonded to 6 O, and to C of the species; its sort is unchecked against measurements", "r²SCAN": 0.02, "HSE06": 0.06, "PBEsol": -0.02}], "agreement": {"margin": 0.1, "all methods": {"on_each_member's_sign": {"agree": 1, "disagree": 0, "too_close_to_tell": 1}, "on_each_pair's_order": {"agree": 1, "disagree": 0}}, "HSE06 against r²SCAN": {"on_each_member's_sign": {"agree": 1, "disagree": 0, "too_close_to_tell": 1}, "on_each_pair's_order": {"agree": 1, "disagree": 0}, "mean_difference": 0.04, "mean_absolute_difference_as_percent_of_the_mean_size": null, "mean_absolute_difference_in_changes_between_members_as_percent_of_their_mean_size": 0.0}, "PBEsol against r²SCAN": {"on_each_member's_sign": {"agree": 1, "disagree": 0, "too_close_to_tell": 1}, "on_each_pair's_order": {"agree": 1, "disagree": 0}, "mean_difference": -0.03, "mean_absolute_difference_as_percent_of_the_mean_size": null, "mean_absolute_difference_in_changes_between_members_as_percent_of_their_mean_size": 12.5}}}]}